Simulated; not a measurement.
{"formula": "Te", "space_group": "P3_121", "property": "point defect", "of": {"defect": "Te vacancy"}, "method": {"name": "DD-RSH-CAM supercell at one k-point, with the atoms relaxed from where r²SCAN+rVV10 left them after a search in PBEsol, and corrected for its size, with r²SCAN+rVV10's changes of energy in a larger supercell of 117 atoms", "program": "VASP 6.6.1, with our DFT code for the band gap and the permittivities, and pydefect 0.10.1 for the correction", "known_error": "This sort of defect wasn't checked systematically, but donors' levels deeper than 0.1 eV were 0.4 eV from measured ones on average, and anion vacancies' 0.2 eV; those tests had no larger supercell and no relaxation in the hybrid."}, "notes": ["Only the nearest neighbours are listed, so longer bonds may be left out.", "The remaining notes are on the crystal's structure and ground state.", "The ground state's two gaps alone don't show whether spin–orbit coupling has inverted the bands.", "With spin–orbit coupling a gap in r²SCAN+rVV10 is usually too narrow, unless the bands are inverted, so it needn't be nearer the real one than the gap without."], "caution": "Some of these results are doubtful; see the notes after them.", "values": {"host_band_gap_eV": 0.45, "stable_charges": [0, -1, -2], "transition_levels": [{"charges": "0/-1", "above_valence_band_eV": 0.04, "below_conduction_band_eV": 0.41}, {"charges": "-1/-2", "above_valence_band_eV": 0.23, "below_conduction_band_eV": 0.22}]}, "structure": {"cell": {"a": 4.466, "c": 5.949}, "sites": [["Te", "3a", 0.2649, 0, "1/3"]], "relaxed_in": "r²SCAN+rVV10", "starting_structure": "a measured one from the Crystallography Open Database"}, "ground_state": {"method": "r²SCAN+rVV10", "program": "our DFT code", "energy_above_hull_meV_per_atom": 0, "magnetic_order": "none"}, "notes_on_the_results": {"notes": ["Charges from +2 to −2 were calculated, in a supercell of 54 atoms whose images lie 13.4 Å apart. There, at one mean-value k-point, away from Γ, VASP relaxed 17 defect structures with PBEsol, and then, with r²SCAN+rVV10, the best at each charge that the defect held. A relaxation stops, often at its first step in the second functional, once it is predicted to gain under 4 meV more in the first or 8 meV in the second, and that gain is counted. One that runs out of steps may have up to 50 meV left. The size correction (after Kumagai and Oba) uses a static permittivity of 38 to 54 by axis. Across a direct gap of only 0.34 eV that permittivity may be too large, and so the correction too small.", "VASP then relaxed the perfect cell and five of the defect's structures in DD-RSH-CAM, on the same lattice but without dispersion forces. The perfect cell's atoms moved by up to 0.01 Å, which gained 0.04 eV, and the defect's structures were given the same moves beforehand. The valence-band top is the perfect cell's highest level, moved by r²SCAN's step from its k-point to the true top. The gap of 0.45 eV is DD-RSH-CAM's by our DFT code on r²SCAN's structure, plus the 0.04 eV by which relaxing widened it at the cell's k-point. These values leave out spin–orbit coupling, which narrows the ground state's gap by 0.18 eV. DD-RSH-CAM's share of exact exchange falls from 100% at short range to 3% at long range, which is the inverse of the crystal's electronic permittivity, and is half way between at 0.4 Å.", "With r²SCAN+rVV10, VASP also relaxed the states that are stable or nearly so in a larger supercell, of 117 atoms whose images lie 17.2 Å apart, and corrected them likewise. That changed their energies by −0.10 eV at +1, −0.09 eV at 0, −0.21 eV at −1 and −0.06 eV at −2. DD-RSH-CAM wasn't run in that cell, and its energies at those charges are given the same changes.", "As the Fermi level rises through the gap, the defect's charge goes from 0 to −1, then −2. (0/−1) lies 0.04 eV above the valence-band top and 0.41 eV below the conduction-band bottom. (−1/−2) lies 0.23 eV above the valence-band top and 0.22 eV below the conduction-band bottom. No positive state was found to be stable in the gap (though the crossing (+1/0) lies only 0.01 eV inside the valence band).", "Counting from the valence-band top, the study from r²SCAN+rVV10's energies, in HSE06's gap of 0.6 eV, has (0/−2) at 0.18 eV. That puts (0/−2) 0.43 eV below HSE06's conduction-band bottom.", "At a charge of 0, its 2 nearest Te (at first 2.84 Å away) move by up to 0.6 Å outwards and 0.1 Å inwards. At a charge of −1, with one unpaired electron and 55% of the atoms' spin on two Te, its 2 nearest Te (at first 2.84 Å away) move about 0.1 Å inwards. At a charge of −2, one Te atom nearby moves 1.3 Å, to lie between two empty sites, and then has 4 Te at 2.97 to 3.29 Å.", "At a charge of +2 it can rearrange, but the best such structure that was found misses being stable by 0.12 eV where it comes nearest: its 2 nearest Te (at first 2.84 Å away) move about 0.7 Å outwards.", "The defect's own relaxation in DD-RSH-CAM gained 0.06 eV at +2, 0.03 eV at +1, 0.03 eV at 0, 0.02 eV at −1 and 0.01 eV at −2.", "At a charge of −2 the defect can capture a hole from the valence-band top, which frees 0.23 eV. Its luminescence isn't settled, since with the atoms held the charge of −1 didn't stay on the defect, so these numbers are only for information. The atoms then move, by 15.6 amu^½ Å in mass-weighted distance, and give 0.23 eV to phonons, so the emission peaks at 0.00 eV. Of that relaxation, 0.04 eV is the correction for the cell's size, mostly for the ions' polarisation beyond it. The motion and its forces are only those within the cell. By the forces that set off that motion, the phonons' mean energy is 4 meV, and so the Huang–Rhys factor is 60. That makes the band 0.07 eV wide at half its height in the cold, and 0.26 eV at 300 K. The two states' parabolas cross 0.00 eV up, which is the classical barrier to capture without light. Any error in DD-RSH-CAM's gap passes into these energies.", "That near the conduction-band bottom, and at so high a charge, (−1/−2) may not lie in the gap at all, given the error of the correction for the cell's size.", "The charge −1 is stable by only 0.10 eV, which is within this method's error, so it may not be stable at all.", "The remaining notes are on the crystal's structure and ground state.", "Learned potentials relaxed some other structures of this formula and put them higher, and DFT didn't calculate them, so one may still be lower.", "In r²SCAN+rVV10, a gap as narrow as this crystal's is often half the real one, or less."]}, "run_times": {"this_property": ["Our DFT code, r²SCAN DFPT permittivity and Born charges with their ground state (3 atoms, 525 k-points, 972-point k-mesh for the density and further k-points of its own for the field's response): 2.1 min on 4 vCPUs (Intel Xeon 6975P-C).", "Our DFT code, RPA@r²SCAN dielectric matrix at one q-point with its ground state (3 atoms, 9 k-points, 922 empty bands, 150 eV screening cutoff): 13 s on 16 vCPUs (AMD EPYC).", "Our DFT code, DD-RSH-CAM single point (3 atoms, 144 k-points): 19 s on 16 vCPUs (AMD EPYC).", "Our DFT code, DD-RSH-CAM's screened stand-in single point with band energies (3 atoms, 144 k-points, bands at 3 k-points): 31 s on 16 vCPUs (AMD EPYC).", "Our DFT code, r²SCAN single point, 2 runs (3 atoms): 4 s (100 k-points) and 4 s (525 k-points) on 4 vCPUs.", "Our DFT code, r²SCAN single point with band energies, 5 runs (3 atoms): from 6 s (288 k-points, bands at 14 k-points) to 12 s (288 k-points, bands at 132 k-points) on 4 vCPUs, summing to 43 s.", "Our DFT code, HSE06 single point with band energies (3 atoms, 144 k-points, bands at 3 k-points): 27 s on 16 vCPUs (AMD EPYC).", "Our DFT code, r²SCAN DFPT Γ-point phonons, permittivity and Born charges with their ground state (3 atoms, 525 k-points, 972-point k-mesh for the density and further k-points of its own for the field's response): 2.9 min on 4 vCPUs (Intel Xeon Platinum 8259CL).", "pydefect, finite-size charge corrections, 25 runs: 2 to 3 s each on 4 vCPUs (AMD EPYC), summing to 68 s.", "Its runs, timed or not, include those on the perfect crystal, and the semilocal search for the defect's structures."]}}